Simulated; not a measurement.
{"material": "amorphous Hf₉₂La₈ oxide", "family": "amorphous high-κ oxides", "design": {"base": "Hf", "second": "La", "second_percent": 8, "third": null, "third_percent": 0, "fourth": null, "fourth_percent": 0, "nitrogen": 0}, "nominal_atomic_percent": {"Hf": 31.08, "La": 2.7, "O": 66.22}, "method": "The learned potential PET-MAD-S 1.6 cooled 6 melts of about 100 atoms (starting temperature 4400 to 4500 K) at 96 to 99 K/ps, with its pressure corrected to DFT's, to 45% of their starting temperature, and then to 300 K in a few ps. r²SCAN+rVV10 then relaxed each glass's atoms and volume at 0 K. Springs kept the hot anions from pairing. So fast a quench leaves more disorder than a real glass has, and the composition may really crystallise or unmix. VASP then calculated the cells in r²SCAN+rVV10 at one k-point, without spin. A cell counts as relaxed if no force is over 0.15 eV/Å. A learned potential proposes how the ions follow a strain or a field, and directions in which it slides are pinned. That can leave one cell's modulus a fifth too high. The moduli are Voigt's averages, an upper bound. Neighbours are counted within 1.32 times the cation's usual distance to its three nearest anions, and their means are over the cations. The mean bond length averages each kind of bond's median. The formation energy is from the elements' crystals and molecules, whose runs had their own cutoff and k-meshes, with no correction. The electrons' responses are plain r²SCAN's. The spectrum is of independent electrons on a finer mesh, with the empty bands raised by HSE06's shift. Tauc's line is fitted where α is 30,000 to 200,000 per cm, and no gap is given where it ends well below the cells' lowest transitions. The index is at 633 nm, from ε∞ in a finite field, with that spectrum's dispersion.", "check_against_measurements": {"summary": "Against measurements on dense films and bulk glasses of oxides and oxynitrides, this method's mean error, and its root-mean-square error in a change, were: density 1% low and 5% (45 cases); Young's modulus 18% low and 21% (29 cases); index 1% high and 3% (34 cases); dielectric constant κ 3% low and 37% (76 cases); Tauc gap 13% low and 23% (31 cases, and 1 with no value). Over amorphous materials of all sorts, they were 1% high and 2% for 50 bond lengths, and 1% high and 13% for 53 coordination numbers. No formation energy or thermal conductivity was compared.", "properties": {"density": {"bar": "met", "least_change_taken_as_resolved": "12%"}, "Young's modulus": {"bar": "missed, with an error in a change of 21% (23% among films), against a bar of 11% and 64% for predicting no change", "least_change_taken_as_resolved": "26%"}, "refractive index": {"bar": "missed, with an error in a change of 4.1% among films, against a bar of 3.5% and 19% for predicting no change", "least_change_taken_as_resolved": "7%"}, "dielectric constant κ": {"bar": "missed, with an error in a change of 37% (45% among films), against a bar of 15% and 90% for predicting no change", "least_change_taken_as_resolved": "57%"}, "Tauc gap": {"bar": "missed, with an error in a change of 23%, against a bar of 9% and 39% for predicting no change", "least_change_taken_as_resolved": "26%"}, "mean bond length": {"bar": "missed, with an error in a change of 2.7% among films, against a bar of 2% and 22% for predicting no change", "least_change_taken_as_resolved": "4%"}, "mean coordination number": {"bar": "missed, with an error in a change of 13% (15% among films), against a bar of 10% and 69% for predicting no change", "least_change_taken_as_resolved": "17%"}}}, "density_g_per_cm3": {"mean": 9.317, "standard_error": 0.07, "cells": 6}, "youngs_modulus_gpa": {"mean": 151.402, "standard_error": 5.105, "cells": 6}, "refractive_index": {"mean": 2.107, "standard_error": 0.003, "cells": 4}, "static_dielectric_constant": {"mean": 19.897, "standard_error": 0.642, "cells": 4}, "tauc_gap_ev": {"mean": 5.322, "standard_error": 0.034, "cells": 4}, "mean_coordination": {"mean": 6.668, "standard_error": 0.034, "cells": 6}, "mean_bond_length_angstrom": {"mean": 2.151, "standard_error": 0.006, "cells": 6}, "formation_energy_ev_per_atom": {"mean": -3.743, "standard_error": 0.009, "cells": 6}, "reuss_lower_bound_on_youngs_modulus_gpa": 126.97, "neighbours": {"Hf": {"O": {"number": 6.559, "median_distance_angstrom": 2.112}}, "La": {"O": {"number": 7.938, "median_distance_angstrom": 2.519}}, "O": {"Hf": {"number": 3.081, "median_distance_angstrom": 2.112}, "La": {"number": 0.321, "median_distance_angstrom": 2.519}}}, "spectrum": {"note": "Near and below the gap it includes the defect states that so fast a quench leaves.", "photon_energy_ev": [4.3, 4.8, 5.3, 5.8, 6.3, 6.8, 7.3, 7.8, 8.3], "epsilon_2": [0.0, 0.0, 0.03, 0.292, 1.025, 2.314, 3.757, 4.807, 5.331]}, "notes_on_the_results": {"remarks": ["HSE06's highest filled and lowest empty levels at Γ, which may be a defect's, lie 5.22, 5.34, 5.11, 5.19 eV apart in the cells. It puts the six levels on each side of the gap 1.11 eV further apart, on average, than r²SCAN does.", "Tauc's line is fitted to the cells' mean r²SCAN spectrum of independent electrons, raised by that much, where α is 30,000 to 200,000 cm⁻¹. α first reaches 10,000 cm⁻¹ at 5.50 eV and 100,000 cm⁻¹ at 6.20 eV.", "The cells' own indices are 2.105, 2.102, 2.108, 2.115, and those cells' mean density is 9.402 g/cm³."]}, "run_times": ["melt and quench on the learned potential PET-MAD-S 1.6 (with VASP's single points, to correct its pressure), 4 runs (98 to 101 atoms): 7,021 to 7,591 s each on 4 vCPUs (AMD EPYC).", "r²SCAN+rVV10 relaxation in VASP, 6 runs (98 to 101 atoms): 359 to 3,070 s each on 16 vCPUs (AMD EPYC, Intel Xeon).", "r²SCAN response to a field in VASP, 4 runs (98 to 101 atoms): 1,919 to 3,074 s each on 16 vCPUs (AMD EPYC).", "r²SCAN+rVV10 force constants in VASP, 4 runs (98 to 101 atoms): 711 to 1,307 s each on 16 vCPUs (AMD EPYC, Intel Xeon).", "r²SCAN+rVV10 elastic constants in VASP, 6 runs (98 to 101 atoms): 1,041 to 3,872 s each on 16 vCPUs (AMD EPYC).", "HSE06 levels in VASP, 4 runs (98 to 101 atoms): 255 to 615 s each on 16 vCPUs (AMD EPYC, Intel Xeon).", "r²SCAN optical spectrum in VASP, 4 runs (98 to 101 atoms): 659 to 1,080 s each on 16 vCPUs (AMD EPYC).", "melt and quench on the learned potential PET-MAD-S 1.6, 2 runs (100 atoms): 3,652 to 4,502 s each on 4 vCPUs (Intel Xeon)."]}